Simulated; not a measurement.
{"formula": "Ba3In2Al", "space_group": "P2_1/c", "property": "electric field gradients and quadrupole couplings", "method": {"name": "r²SCAN", "program": "dft", "known_error": "In our tests on 74 crystals, 83 quadrupole couplings of various elements lay typically 10% from the measured ones, and within 25% four times in five, though small ones can be far off."}, "notes": ["The gradients are for atoms at rest. Vzz is the tensor's principal value of largest size. A coupling is the size of eQVzz/h, for the isotope's tabulated quadrupole moment Q (Stone, IAEA, INDC(NDS)-0833, 2021). A site's number counts its element's sites in the structure's order.", "Spin–orbit coupling is left out, which can move the gradients at and beside In. In our tests it moved some heavy elements' by next to nothing, and Bi's in Bi₂Se₃ by over half."], "caution": "The crystal's structure or ground state is in some doubt; see the notes after the results.", "structure": {"cell": {"a": 8.451, "b": 11.029, "c": 10.223, "beta": 98.45}, "sites": [["Ba", "4e", 0.148, 0.1311, 0.4733], ["Ba", "4e", 0.2488, 0.6898, 0.7575], ["Ba", "4e", 0.3251, 0.0594, 0.8598], ["In", "4e", 0.0421, 0.0805, 0.1182], ["In", "4e", 0.4438, 0.6064, 0.0726], ["Al", "4e", 0.3609, 0.1522, 0.1908]], "relaxed_in": "r²SCAN", "starting_structure": "a calculated one from the Alexandria database"}, "values": {"sites": {"Ba1": {"Vzz_1e21_V_per_m2": 10.2, "asymmetry": 0.68, "isotope": "137Ba", "quadrupole_coupling_size_MHz": 58.3, "highest_NQR_line_MHz": 31.3}, "Ba2": {"Vzz_1e21_V_per_m2": 6.15, "asymmetry": 0.49, "isotope": "137Ba", "quadrupole_coupling_size_MHz": 35.1, "highest_NQR_line_MHz": 18.2}, "Ba3": {"Vzz_1e21_V_per_m2": 8.38, "asymmetry": 0.41, "isotope": "137Ba", "quadrupole_coupling_size_MHz": 47.8, "highest_NQR_line_MHz": 24.6}, "In1": {"Vzz_1e21_V_per_m2": 7.85, "asymmetry": 0.45, "isotope": "115In", "quadrupole_coupling_size_MHz": 146, "highest_NQR_line_MHz": 24.0}, "In2": {"Vzz_1e21_V_per_m2": 10.9, "asymmetry": 0.58, "isotope": "115In", "quadrupole_coupling_size_MHz": 203, "highest_NQR_line_MHz": 32.9}, "Al": {"Vzz_1e21_V_per_m2": 1.28, "asymmetry": 0.53, "Vzz_axis": "at 72° to its shortest bond (to In)", "isotope": "27Al", "quadrupole_coupling_size_MHz": 4.55, "highest_NQR_line_MHz": 1.3}}}, "ground_state": {"method": "r²SCAN", "program": "dft", "energy_above_hull_meV_per_atom": 100, "magnetic_order": "none"}, "notes_on_the_results": {"notes": ["By Löwdin's projections, Al's p orbital along the axis of Vzz holds 0.72 electrons, and the two across it 0.77 each on average. These counts move charge from anions to cations, so they compare only between sites with like neighbours, and to about 0.03 electron. In our tests an imbalance of under 0.2 electron followed the gradient poorly.", "At Ba1, Ba2, Ba3, In1 and In2, a coarser mesh of k-points may change the gradient by up to a quarter, or by 0.04 × 10²¹ V/m² where it is small.", "The remaining notes are on the crystal's structure and ground state.", "The crystal's relaxation moved far from the starting structure.", "Started from a learned potential's guess instead, DFT relaxes the crystal into another form, with space group P2_1/c and 40.17 Å³ per atom, which is 16 meV per atom lower, and which the energy above the hull doesn't count."]}, "run_times": {"this_property": ["r²SCAN single point with electric field gradients, 2 runs (24 atoms): 36 s (90 k-points) and 73 s (224 k-points) on 16 vCPUs (Intel Xeon).", "r²SCAN single point (24 atoms, 90 k-points): 65 s on 16 vCPUs (Intel Xeon).", "Together these used 46 vCPU-minutes."]}}